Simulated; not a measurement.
{"material": "Hf0.5Zr0.5O2 with Y on 6.25% of the cation sites, Ce on 3.12% of the cation sites and compensating vacancies on 1.56% of the O sites, stress-free", "series": ["Hf0.5Zr0.5O2 with 2 X on cation sites, 1 Ce on cation sites and 1 anion vacancy, in a cell of 32 formula units, stress-free: the element X changes", "Hf0.5Zr0.5O2 with 2 Y on cation sites, 1 X on cation sites and 1 anion vacancy, in a cell of 32 formula units, stress-free: the element X changes", "Fluorite oxides with 2 Y on cation sites, 1 Ce on cation sites and 1 anion vacancy, in a cell of 32 formula units, stress-free: the host changes", "Hf0.5Zr0.5O2 with 2n Y on cation sites, n Ce on cation sites and n anion vacancies, in a cell of 32 formula units, stress-free: the number n changes"], "method": "Plane-wave PAW DFT in our DFT code, with static nuclei, in a neutral periodic cell of 32 formula units, Zr15Hf14Y2CeO63. Structures were searched with the learned potential PET-MAD, which also proposed the steps, and relaxed on r²SCAN+rVV10's forces at the k-point (¼, ¼, ¼). Values in r²SCAN, PBEsol and LDA are each relaxed again in that functional, on its own lattice, and HSE06's are single points on the r²SCAN+rVV10 structures. Energies, gaps and charges are taken on four k-points that include Γ, after a search for lower electronic states, which also tries spin in the main method, and in the others if the gap is narrow. A gap is between the last filled and the first empty level there, a defect's included. The smooth cutoff is centred at 570 eV, or 510 eV in HSE06. The cell's edges are free and its angles held. The polar phase's long axis is a, its polar and spacer layers alternate along b, and its polar axis is c. Space groups are those of the pure oxides. The starting state was tested for a plateau by relaxing its atoms further, towards 0.001 eV/Å, and then its cell if they moved, and any fall of over 0.5 meV per formula unit was kept. The reversed states and any minimum on a route weren't tested so. The cations are in one fixed quasi-random arrangement. Coordinations are Hoppe's effective ones, with their weighted bond lengths. The dopants' and vacancies' sites aren't searched again in the reversed state, so it can differ in energy. Uniform reversal is a climbing elastic band on which the rows of anions along c are held in step, as is the ions' net shift along a and b. The atoms are otherwise free. A barrier is its top over the starting state. That top wasn't tested for a second unstable direction, so a lower way may lie beside it. The polarisation is half the charge that a reversal moves along c, by Berry phases. Those phases, and the images' and the reversed state's energies, are at (¼, ¼, ¼). The steepest slope is the field along c at which the band's own path would run downhill throughout. Nothing is relaxed in a field, so it only estimates the intrinsic coercive field. Real films switch by nuclei and moving walls, at lower fields. The free path holds no atoms, and its barrier depends on the cell's size. It was searched with PET-MAD, on which its way between the saddles rests. The other methods have only the saddle that is highest in the main one.", "known_errors": ["The checks against measurements give mean differences, for r²SCAN+rVV10 unless another method is named. Our marks were set beforehand. A value's is in brackets, and changes between compositions or stresses have to be within 50% of their size, with 80% going the right way.", "The polarisation by the tetragonal route, against spontaneous ones inferred from Y-doped HfO2 films: 12% off on 3 values (mark 20%). This met our marks.", "That polarisation, against √3 times the remanent one of (111) HfO2 films with Ce, Y or Zr: 2.1 times as large on 5 values (mark 20%); the changes are 46% off; 2 of 2 go the right way. This missed our marks. A remanent value counts only the part of a film that is polar and switches.", "The steepest slope of a uniform reversal's energy against its polarisation, on the route where it's least, against the coercive fields along c of (111) HfO2 films with Ce, Y or Zr: 7.7 times as large on 5 values (mark 50%). This missed our marks. Films switch by nuclei and moving walls.", "Barriers have no measured values. Other dopants weren't checked, nor the effects of vacancies or strain.", "VASP's r²SCAN+rVV10 differs by 4% on 22 barriers (of 74 meV per formula unit on average).", "In undoped crystals, on 24 barriers (of 106 meV per formula unit on average), the differences from the RPA are 5% for r²SCAN+rVV10, 7% for r²SCAN, 5% for PBEsol, 9% for LDA and 12% for HSE06.", "The free path is searched twice, the second time harder, and the lower sound one is kept. ", "Our DFT code warns that the Berry phases' mesh is coarse, but 2×2×4 k-points changed 15 polarisations by 0.3% at most.", "Another quasi-random arrangement of the dopants changed 48 uniform barriers by 11% on average, and 37 meV per formula unit at most."], "starting_state": {"r²SCAN+rVV10": {"a_b_c_A": [5.268, 5.069, 5.103], "volume_per_cation_site_A3": 34.07, "by_element": {"Y": {"coordination": 6.8, "bond_A": 2.279, "bader_charge_e": 2.25}, "Hf": {"coordination": 6.7, "bond_A": 2.13, "bader_charge_e": 2.73}, "Zr": {"coordination": 6.6, "bond_A": 2.144, "bader_charge_e": 2.69}, "Ce": {"coordination": 6.4, "bond_A": 2.269, "bader_charge_e": 2.37}, "O": {"coordination": 3.4, "bond_A": 2.145, "bader_charge_e": -1.35}}, "mean_anion_shifts_from_fluorite_A": {"tetragonal_along_a": 0.335, "polar_along_c": 0.264, "antipolar_along_c": 0.26}}, "gap_eV": {"r²SCAN+rVV10": 2.03, "HSE06": 3.56}}, "uniform_reversal": {"by the tetragonal structure": {"motion": "The threefold oxygens go back through their fluorite sites, and the same layers end polar.", "barrier_meV_per_formula_unit": {"r²SCAN+rVV10": 46.9, "r²SCAN": 47.1, "PBEsol": 43.5, "LDA": 39.7, "HSE06": 43.3}, "polarisation_uC_per_cm2": {"r²SCAN+rVV10": 46.7, "r²SCAN": 45.1, "PBEsol": 47.2, "LDA": 48.7}, "steepest_slope_as_a_field_there_and_back_MV_per_cm": {"r²SCAN+rVV10": [10.1, 7.0], "r²SCAN": [10.0, 7.4], "PBEsol": [9.8, 6.7], "LDA": [8.9, 6.1]}, "reversed_state's_energy_meV_per_formula_unit": {"r²SCAN": 25.5, "PBEsol": 24.0, "LDA": 24.7}, "r²SCAN+rVV10": {"band": "It began as a straight one by the undistorted tetragonal structure, since a band by way of the relaxed tetragonal minimum was higher.", "anions'_mean_travel_against_the_cations_A": 0.514, "effective_charge_of_an_anion_over_that_travel_e": -1.96, "images": {"charge_switched_uC_per_cm2": [0.0, 6.1, 12.2, 19.4, 28.6, 35.7, 46.1, 56.1, 64.9, 71.3, 80.5, 87.4, 93.3], "energy_meV_per_formula_unit": [0.0, 5.2, 17.6, 31.2, 37.8, 36.3, 39.1, 45.0, 46.7, 40.9, 30.9], "largest_force_left_eV_per_A": 0.05}}, "top": {"r²SCAN+rVV10": {"a_b_c_A": [5.227, 5.104, 5.104], "volume_per_cation_site_A3": 34.05, "by_element": {"Y": {"coordination": 7.1, "bond_A": 2.289, "bader_charge_e": 2.26}, "Hf": {"coordination": 6.4, "bond_A": 2.128, "bader_charge_e": 2.73}, "Zr": {"coordination": 6.5, "bond_A": 2.145, "bader_charge_e": 2.69}, "Ce": {"coordination": 6.4, "bond_A": 2.242, "bader_charge_e": 2.38}, "O": {"coordination": 3.3, "bond_A": 2.147, "bader_charge_e": -1.36}}, "mean_anion_shifts_from_fluorite_A": {"tetragonal_along_a": 0.279, "polar_along_c": -0.122, "antipolar_along_c": -0.1}}, "gap_eV": {"r²SCAN+rVV10": 2.46, "HSE06": 3.99}}}, "with the layers changing roles": {"motion": "The spacer layers turn polar as the polar ones turn into spacers. Halfway is the Pbcn structure, or the tetragonal one where the antipolar shift vanishes.", "barrier_meV_per_formula_unit": {"r²SCAN+rVV10": 44.8, "r²SCAN": 43.8, "PBEsol": 42.3, "LDA": 39.6, "HSE06": 41.5}, "polarisation_uC_per_cm2": {"r²SCAN+rVV10": 46.3, "r²SCAN": 44.3, "PBEsol": 46.6, "LDA": 48.4}, "steepest_slope_as_a_field_there_and_back_MV_per_cm": {"r²SCAN+rVV10": [10.6, 7.2], "r²SCAN": [10.1, 7.1], "PBEsol": [10.2, 6.8], "LDA": [9.2, 6.5]}, "reversed_state's_energy_meV_per_formula_unit": {"r²SCAN+rVV10": 20.9, "r²SCAN": 19.3, "PBEsol": 20.2, "LDA": 22.6}, "antipolar_shift_near_halfway_A": {"r²SCAN+rVV10": 0.03, "r²SCAN": 0.03, "PBEsol": 0.02, "LDA": 0.02}, "r²SCAN+rVV10": {"anions'_mean_travel_against_the_cations_A": 0.512, "effective_charge_of_an_anion_over_that_travel_e": -1.95, "images": {"charge_switched_uC_per_cm2": [0.0, 4.5, 9.3, 14.6, 21.0, 29.3, 35.6, 45.9, 55.4, 63.3, 68.2, 76.0, 81.9, 87.3, 92.6], "energy_meV_per_formula_unit": [0.0, 3.1, 10.8, 22.7, 33.3, 38.6, 37.5, 35.4, 38.6, 43.5, 44.6, 40.5, 32.6, 24.6, 20.9], "largest_force_left_eV_per_A": 0.05}}, "top": {"r²SCAN+rVV10": {"a_b_c_A": [5.233, 5.105, 5.103], "volume_per_cation_site_A3": 34.08, "by_element": {"Y": {"coordination": 7.3, "bond_A": 2.297, "bader_charge_e": 2.26}, "Hf": {"coordination": 6.4, "bond_A": 2.125, "bader_charge_e": 2.73}, "Zr": {"coordination": 6.4, "bond_A": 2.142, "bader_charge_e": 2.69}, "Ce": {"coordination": 6.0, "bond_A": 2.242, "bader_charge_e": 2.37}, "O": {"coordination": 3.3, "bond_A": 2.144, "bader_charge_e": -1.36}}, "mean_anion_shifts_from_fluorite_A": {"tetragonal_along_a": 0.282, "polar_along_c": -0.105, "antipolar_along_c": 0.106}}, "gap_eV": {"r²SCAN+rVV10": 2.35, "HSE06": 3.85}}}, "across the cation planes": {"motion": "The threefold oxygens go on through a plane of cations, by the Pbcm structure. That moves charge the opposite way to the other two routes.", "barrier_meV_per_formula_unit": {"r²SCAN+rVV10": 144.1, "r²SCAN": 153.6, "PBEsol": 146.7, "LDA": 146.2, "HSE06": 172.0}, "polarisation_uC_per_cm2": {"r²SCAN+rVV10": 67.8, "r²SCAN": 69.1, "PBEsol": 68.0, "LDA": 68.1}, "steepest_slope_as_a_field_there_and_back_MV_per_cm": {"r²SCAN+rVV10": [15.6, 20.1], "r²SCAN": [16.6, 20.6], "PBEsol": [16.2, 19.5], "LDA": [16.3, 20.1]}, "reversed_state's_energy_meV_per_formula_unit": {"r²SCAN+rVV10": 16.0, "r²SCAN": 15.7, "PBEsol": 14.6, "LDA": 15.2}, "r²SCAN+rVV10": {"anions'_mean_travel_against_the_cations_A": 0.719, "effective_charge_of_an_anion_over_that_travel_e": -2.04, "images": {"charge_switched_uC_per_cm2": [0.0, 6.7, 16.3, 30.2, 48.4, 69.0, 89.4, 106.7, 120.1, 128.1, 135.6], "energy_meV_per_formula_unit": [0.0, 7.1, 36.2, 79.6, 125.1, 144.0, 125.8, 89.4, 62.8, 33.0, 16.0], "largest_force_left_eV_per_A": 0.08}}, "top": {"r²SCAN+rVV10": {"a_b_c_A": [5.302, 5.013, 5.037], "volume_per_cation_site_A3": 33.46, "by_element": {"Y": {"coordination": 6.8, "bond_A": 2.297, "bader_charge_e": 2.24}, "Hf": {"coordination": 6.0, "bond_A": 2.102, "bader_charge_e": 2.71}, "Zr": {"coordination": 6.2, "bond_A": 2.134, "bader_charge_e": 2.67}, "Ce": {"coordination": 5.9, "bond_A": 2.27, "bader_charge_e": 2.39}, "O": {"coordination": 3.1, "bond_A": 2.116, "bader_charge_e": -1.35}}, "mean_anion_shifts_from_fluorite_A": {"tetragonal_along_a": 0.338, "polar_along_c": 0.623, "antipolar_along_c": 0.621}}, "gap_eV": {"r²SCAN+rVV10": 1.94, "HSE06": 3.42}}}}, "easiest_uniform_route": {"r²SCAN+rVV10": "with the layers changing roles", "r²SCAN": "with the layers changing roles", "PBEsol": "with the layers changing roles or by the tetragonal structure (within 2 meV)", "LDA": "with the layers changing roles or by the tetragonal structure (within 2 meV)", "HSE06": "with the layers changing roles or by the tetragonal structure (within 2 meV)"}, "lowest_free_path_found": {"search": "PET-MAD relaxed 14 paths, towards 3 reversed states. The one that was kept, by its r²SCAN+rVV10 top, began as the route with the layers changing roles, taken as a moving front. It has 2 high summits in PET-MAD, of which r²SCAN+rVV10 refined 1.", "barrier_meV_per_formula_unit": {"r²SCAN+rVV10": 35.5, "r²SCAN": 35.1, "PBEsol": 33.4, "LDA": 31.0, "HSE06": 33.3}, "r²SCAN+rVV10": {"barrier_eV_per_cell": 1.14, "barrier_over_the_lowest_uniform_one": 0.79, "rows_of_oxygen_at_the_top": {"under a fifth of the way": 1, "on their way": 9, "over four fifths of the way": 6}}, "top": {"r²SCAN+rVV10": {"a_b_c_A": [5.233, 5.103, 5.106], "volume_per_cation_site_A3": 34.09, "by_element": {"Y": {"coordination": 7.4, "bond_A": 2.305, "bader_charge_e": 2.26}, "Hf": {"coordination": 6.4, "bond_A": 2.124, "bader_charge_e": 2.73}, "Zr": {"coordination": 6.5, "bond_A": 2.144, "bader_charge_e": 2.69}, "Ce": {"coordination": 6.1, "bond_A": 2.26, "bader_charge_e": 2.37}, "O": {"coordination": 3.3, "bond_A": 2.145, "bader_charge_e": -1.36}}, "mean_anion_shifts_from_fluorite_A": {"tetragonal_along_a": 0.287, "polar_along_c": -0.114, "antipolar_along_c": 0.132}}, "gap_eV": {"r²SCAN+rVV10": 2.21, "HSE06": 3.67}}}, "changes": {"from": "Hf0.5Zr0.5O2, stress-free", "the barrier to uniform reversal by the tetragonal structure, in meV per formula unit": {"r²SCAN+rVV10": -15.3, "r²SCAN": -14.0, "PBEsol": -15.7, "LDA": -17.2, "HSE06": -16.1, "methods_agree_on_the_sign": "yes"}, "the barrier to uniform reversal with the layers changing roles, in meV per formula unit": "Not compared, as the two cases' bands pass by different structures halfway.", "the barrier to uniform reversal across the cation planes, in meV per formula unit": {"r²SCAN+rVV10": -4.1, "r²SCAN": -8.2, "PBEsol": -5.7, "LDA": -2.1, "HSE06": -9.5, "methods_agree_on_the_sign": "yes"}, "the barrier on the lowest free path found, in meV per formula unit": {"methods_agree_on_the_sign": "yes", "note": "The two paths lead to different reversed states, by different routes, which the methods can rank differently."}, "the polarisation that reverses by the tetragonal structure, in μC/cm²": {"r²SCAN+rVV10": -7.1, "r²SCAN": -6.9, "PBEsol": -7.3, "LDA": -8.0, "methods_agree_on_the_sign": "yes"}, "the polarisation that reverses across the cation planes, in μC/cm²": {"r²SCAN+rVV10": 0.5, "r²SCAN": 0.6, "PBEsol": 1.0, "LDA": 1.4, "methods_agree_on_the_sign": "yes"}}, "r²SCAN+rVV10_structure_at_the_top_with_the_layers_changing_roles": {"cell_A": [[10.466, 0.0, 0.0], [0.0, 10.21, 0.0], [0.0, 0.0, 10.207]], "fractional_positions": {"Y": "0.0006 0.9937 0.0262; 0.5045 0.4972 0.5191", "Hf": "0.0087 0.9963 0.5285; 0.9976 0.2565 0.7744; 0.0119 0.4917 0.5273; 0.9860 0.7566 0.2783; 0.2627 0.2512 0.5252; 0.2618 0.7571 0.5312; 0.5033 0.2445 0.2744; 0.4942 0.2635 0.7806; 0.5114 0.5192 0.0106; 0.4964 0.7612 0.2775; 0.7465 0.9944 0.7741; 0.7580 0.2476 0.0144; 0.7600 0.2571 0.5296; 0.7588 0.7544 0.0182", "Zr": "0.9865 0.2519 0.2776; 0.0008 0.5010 0.0196; 0.9941 0.7494 0.7711; 0.2370 0.9946 0.2827; 0.2432 0.9932 0.7755; 0.2377 0.2317 0.0050; 0.2452 0.5019 0.7762; 0.2591 0.7618 0.0301; 0.5052 0.0097 0.0249; 0.5102 0.0006 0.5278; 0.4916 0.7603 0.7743; 0.7442 0.0032 0.2750; 0.7359 0.5011 0.2721; 0.7464 0.4987 0.7696; 0.7575 0.7542 0.5226", "Ce": "0.2409 0.5018 0.2723", "O": "0.1560 0.1107 0.1366; 0.0833 0.1096 0.3794; 0.1694 0.1085 0.6256; 0.1066 0.1256 0.8820; 0.1024 0.3632 0.1437; 0.1391 0.3618 0.4068; 0.1091 0.3663 0.6504; 0.1433 0.3724 0.8951; 0.1602 0.6065 0.1106; 0.0833 0.6130 0.3785; 0.1618 0.6116 0.6263; 0.0902 0.6096 0.8714; 0.1114 0.8545 0.1555; 0.1436 0.8670 0.4055; 0.1078 0.8676 0.6497; 0.1462 0.8654 0.8953; 0.4003 0.1699 0.1208; 0.3416 0.1313 0.3830; 0.4240 0.1496 0.6278; 0.3514 0.1316 0.8748; 0.3886 0.3722 0.3760; 0.3548 0.3830 0.6497; 0.3908 0.3832 0.9122; 0.4072 0.6401 0.1338; 0.3423 0.6451 0.3852; 0.4049 0.6490 0.6369; 0.3486 0.6355 0.8869; 0.3561 0.8968 0.1493; 0.3965 0.8813 0.4033; 0.3582 0.8916 0.6496; 0.3945 0.8842 0.9026; 0.6470 0.1321 0.1379; 0.5903 0.1058 0.3790; 0.6735 0.1050 0.6237; 0.6013 0.1311 0.8844; 0.5629 0.3916 0.1522; 0.6482 0.3592 0.3901; 0.6156 0.3583 0.6517; 0.6437 0.3836 0.9018; 0.6609 0.6193 0.1211; 0.5923 0.6191 0.3684; 0.6646 0.6140 0.6287; 0.6027 0.6325 0.8770; 0.5992 0.8809 0.1496; 0.6467 0.8690 0.3974; 0.6078 0.8692 0.6516; 0.6434 0.8851 0.9056; 0.8931 0.1421 0.1376; 0.8359 0.1436 0.3832; 0.9202 0.1443 0.6283; 0.8495 0.1295 0.8805; 0.8381 0.3860 0.1416; 0.8938 0.3898 0.3979; 0.8634 0.3859 0.6489; 0.8946 0.3718 0.8985; 0.9138 0.6429 0.1266; 0.8343 0.6465 0.3709; 0.9125 0.6391 0.6234; 0.8473 0.6253 0.8853; 0.8480 0.8779 0.1524; 0.8960 0.8899 0.3993; 0.8580 0.8866 0.6459; 0.8871 0.8689 0.8913"}}, "run_times": ["tighter r²SCAN+rVV10 relaxations of the phases in our DFT code, 12 runs (95 atoms): 83 to 323 s each on 8 vCPUs (AMD EPYC, Intel Xeon).", "one route's r²SCAN+rVV10 relaxations and elastic bands in our DFT code, with starts and steps from PET-MAD, 4 runs (95 atoms): 974 to 4,474 s each on 8 vCPUs (Intel Xeon).", "a search for paths with PET-MAD, and its r²SCAN+rVV10 saddles in our DFT code, 2 runs (95 atoms): 1,178 to 1,374 s each on 16 vCPUs (AMD EPYC).", "r²SCAN+rVV10 single points in our DFT code, with a search for lower electronic states and Bader charges (95 atoms): 2,476 s on 8 vCPUs (Intel Xeon).", "the phases, bands and saddle relaxed again in r²SCAN, in our DFT code, with steps from PET-MAD (95 atoms): 2,751 s on 8 vCPUs (Intel Xeon).", "tighter r²SCAN relaxations of the phases in our DFT code (95 atoms): 1,366 s on 8 vCPUs (Intel Xeon).", "r²SCAN single points in our DFT code, with a search for lower electronic states (95 atoms): 1,280 s on 8 vCPUs (Intel Xeon).", "the phases, bands and saddle relaxed again in PBEsol, in our DFT code, with steps from PET-MAD (95 atoms): 2,396 s on 8 vCPUs (Intel Xeon).", "tighter PBEsol relaxations of the phases in our DFT code (95 atoms): 239 s on 8 vCPUs (AMD EPYC).", "PBEsol single points in our DFT code, with a search for lower electronic states (95 atoms): 573 s on 8 vCPUs (Intel Xeon).", "the phases, bands and saddle relaxed again in LDA, in our DFT code, with steps from PET-MAD (95 atoms): 2,933 s on 8 vCPUs (Intel Xeon).", "tighter LDA relaxations of the phases in our DFT code (95 atoms): 325 s on 8 vCPUs (Intel Xeon).", "LDA single points in our DFT code, with a search for lower electronic states (95 atoms): 472 s on 8 vCPUs (AMD EPYC).", "HSE06 single points in our DFT code, with a search for lower electronic states (95 atoms): 98 s on one H100.", "r²SCAN+rVV10 single points in our DFT code, with a search for lower electronic states and Berry phases (95 atoms): 3,643 s on 8 vCPUs (Intel Xeon).", "r²SCAN single points in our DFT code, with a search for lower electronic states and Berry phases (95 atoms): 2,590 s on 8 vCPUs (AMD EPYC 9755).", "PBEsol single points in our DFT code, with a search for lower electronic states and Berry phases (95 atoms): 1,710 s on 8 vCPUs (Intel Xeon).", "LDA single points in our DFT code, with a search for lower electronic states and Berry phases (95 atoms): 1,039 s on 8 vCPUs (AMD EPYC).", "r²SCAN+rVV10 single points in our DFT code, with a search for lower electronic states, 2 runs (95 atoms): 287 to 396 s each on 8 vCPUs (AMD EPYC)."]}